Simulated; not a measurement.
{"formula": "Sc2MgHfAs4", "space_group": "P2/m", "property": "band gap", "method": {"name": "HSE06, without phonons or spin–orbit coupling", "program": "dft", "known_error": "In our tests HSE06 closed several narrow gaps, of up to 0.3 eV, and an optical one of 0.75 eV. A zero can also be false where the real crystal has a lower symmetry."}, "structure": {"cell": {"a": 6.689, "b": 3.862, "c": 6.717, "beta": 109.53}, "sites": [["Sc", "1a", 0, 0, 0], ["Sc", "1f", 0, 0.5, 0.5], ["Mg", "1e", 0.5, 0.5, 0], ["Hf", "1g", 0.5, 0, 0.5], ["As", "2m", 0.2515, 0, 0.7473], ["As", "2n", 0.2512, 0.5, 0.2536]], "relaxed_in": "r²SCAN", "starting_structure": "a calculated one from the Alexandria database"}, "values": {"band_gap_eV": 0.0}, "ground_state": {"method": "r²SCAN", "program": "dft", "energy_above_hull_meV_per_atom": 26, "band_gap_eV": 0.0, "band_gap_with_spin_orbit_eV": 0.0, "magnetic_order": "none"}, "run_times": {"this_property": ["HSE06 single point with band energies (8 atoms, 96 k-points, bands at 5 k-points): 21 s on 16 vCPUs (AMD EPYC)."]}}